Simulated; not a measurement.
{"film": "hydrogenated amorphous silicon carbonitride (SiCN:H) with 21% H", "gas": "H₂", "bond": "Si–N", "reaction": "Si–N + H₂ → Si–H + H–N", "method": "Plane-wave PAW DFT in VASP 6.6.1, at Γ, in fixed periodic cells with one molecule and no spin. The learned potential PET-MAD, with D3(BJ), proposed paths from each bond's roomiest sides, chose the bonds that DFT repeats, and chose the optimiser's steps. r²SCAN+rVV10 converged every minimum and saddle on its own forces at 400 eV, and relaxed down both sides of each saddle. Vibrations, and the energies that an outcome or a doubt quotes, are also at those settings. The other energies are single points at those structures, at 600 eV and with harder PAW datasets for most non-metals, in r²SCAN+rVV10, r²SCAN, rev-vdW-DF2 and PBE0-D3(BJ), of which the last three may prefer other structures. The top and the products were also tried as a triplet and with opposed spins, in r²SCAN+rVV10.", "cells": "The film is modelled by 5 periodic cells, with no surface, which were chosen from 12 for a low energy and a wide gap. Each was built from chosen groups, with no dangling bond, by Wooten, Winer and Weaire's bond switching on our own rough springs, at a chosen 2.35 g/cm³, so its chemistry is assumed, and a deposited film has more defects. The learned potential PET-MAD-S 1.6 then relaxed each, with or without a brief anneal, and kept whichever of 60 or more local disturbances lowered it, and r²SCAN+rVV10 relaxed it to zero stress. Relaxing them broke a few bonds in four of the five, so their gaps and their easiest reactions may be those of defects. This record uses 3 of them, with their atoms relaxed again in VASP.", "atoms_in_a_cell": {"Si": 46, "N": 32, "C": 26, "H": 28}, "check_against_measurements": "These reactions missed our check against the literature, which is thin, and covers only H₂O and H₂ at Si–O, Ge–O, Si–Si and Si–N. With zero-point energies, r²SCAN+rVV10's lowest energies of reaction were 0.5 to 1.6 eV under four measured enthalpies, in silica, a sodium silicate and amorphous silicon, with one sign right. That mean error of 1.1 eV, or 530% of their size, misses both our first mark of 35% and the looser 0.3 eV that replaced it. Looking afterwards, we found each measured value between our lowest and typical ones, so these quickly made cells' most strained bonds are probably weaker than those that such measurements see. Only two of three measured orders were right, as H₂ came out harder to free from silicon than from its nitride. Two barriers met their mark of 25% on average, which says little: H₂'s release from silicon was 36% too high, and SiO₂'s typical barrier for H₂O matched a value that a model only extrapolates from the growth of cracks.", "known_errors": "In 14 such reactions of small molecules, all four functionals put the top too low against CCSD(T), by 0.16 to 0.23 eV on average (12 to 18%). So their agreement doesn't bound the error, and a rate may be 10³ to 10⁴ times too high at 25 °C, though tunnelling would raise the true one. Their energies of reaction were 0.03 to 0.05 eV off (4 to 8%). At 26 bonds in films, none of them a sulphide or selenide, our second DFT code agreed in r²SCAN+rVV10 to about 0.01 eV (1 to 2%). So did a 2×2×2 mesh, but for In₂O₃ and silicon's Si–Si, where it was 0.05 to 0.08 eV higher (3 to 13%). The search can miss the molecule's lowest pose near a bond, which leaves a barrier too low. The rest is by the learned potential. In a cell twice as wide, tops moved by 0.05 eV on average (3%) and products by 0.08 eV (13%), mostly down. The choice of random bonds leaves a typical value unsure by about 0.2 eV (11% of a top, and 27% of an energy of reaction), and a lowest value depends on these cells' few most strained bonds. In eight cases of silicon's compounds with no metal, a search with twice the effort moved no lowest or median top or energy of reaction by over 0.07 eV (7% of their mean size).", "definitions": "The molecule H–Y splits across one of the film's bonds M–X, to give M–Y and X–H. Here M is Si, X is N, and Y is the molecule's other H. Energies over the free gas include the strain of making room in a cell of fixed volume, which a surface would spare, and which can outweigh the bonds' own energies in a dense film or for a large molecule. The molecule reacts alone, inside the film. A second molecule, a surface, a charge or a radical can lower the barrier greatly. Other reactions, as where H goes to an atom that isn't bonded to M, weren't searched, and may be easier or end lower. These products too may lie lower once they have moved further apart. The top is the path's highest saddle, and the barrier counts from the lowest minimum found before it, which is usually the intact molecule near the bond or bound to M. Its way through the film to that minimum isn't included, and may be the slower step. The potential also proposed other forms of the molecule and of the products near the path's two ends, and the ways between those and the path weren't followed. The energy of reaction is that of the products' lowest form found. Where the film relaxed lower once the gas was taken away, energies count from that. Rates are for one bond, by harmonic transition-state theory, with no tunnelling or back reaction. Only the molecule, M, X and X's own H vibrate, none more softly than 60 cm⁻¹. A prefactor goes with the barrier as given, and so holds the zero-point term. The rate at 1 bar is the rate once there times the chance that a molecule is there, in equilibrium with an ideal gas, and free energies have each gas at 1 bar. The film needn't last at these temperatures.", "search": "The cells have 270 such bonds. The potential searched 24 at random, and 24 more whose tops or products were their cell's lowest in a quicker look at the rest. At the random ones it found a saddle at 15, other bonds reacting too or instead at 4, products that didn't last at 4 and the molecule splitting at another bond first at 1. Those counts aren't DFT's. At each bond with a barrier the potential then tried eight more poses of the intact molecule, and any in which the film had moved far or settled was passed over. DFT relaxed the lowest if it looked likely to add at least 0.08 eV and a tenth to the barrier, beyond any lasting change of the film at the path's start. ", "summary_eV": {"the lowest top over the free gas": {"r²SCAN+rVV10": 1.16, "r²SCAN": 1.24, "rev-vdW-DF2": 1.3, "PBE0-D3(BJ)": 0.99}, "the barrier at the bond with the lowest top": {"r²SCAN+rVV10": 0.75, "r²SCAN": 0.74, "rev-vdW-DF2": 0.87, "PBE0-D3(BJ)": 0.69}, "the lowest energy of reaction": {"r²SCAN+rVV10": -0.89, "r²SCAN": -0.78, "rev-vdW-DF2": -0.73, "PBE0-D3(BJ)": -1.03}, "a typical top over the free gas": {"r²SCAN+rVV10": 2.44, "r²SCAN": 2.54, "rev-vdW-DF2": 2.42, "PBE0-D3(BJ)": 2.3, "note": "It's over 3 bonds. The potential found a path of this reaction's own at only 15 of 24 random bonds. M and X stay bonded at 1 of them."}, "a typical barrier": {"r²SCAN+rVV10": 1.73, "r²SCAN": 1.73, "rev-vdW-DF2": 1.7, "PBE0-D3(BJ)": 1.72, "note": "It's over 3 bonds. The potential found a path of this reaction's own at only 15 of 24 random bonds. M and X stay bonded at 1 of them."}, "a typical energy of reaction": {"r²SCAN+rVV10": 1.36, "r²SCAN": 1.44, "rev-vdW-DF2": 1.47, "PBE0-D3(BJ)": 1.11, "note": "It's over 3 bonds. The potential found a path of this reaction's own at only 15 of 24 random bonds. M and X stay bonded at 1 of them."}}, "methods_agree_on": {"the sign of the lowest energy of reaction": true, "the sign of a typical energy of reaction": true, "the order of the bonds' tops": true, "the order of their energies of reaction": false}, "bonds": [{"cell": 1, "atoms_M_and_X": [10, 68], "chosen_for": "a low top", "outcome": "The path has one saddle. The barrier counts from another minimum of the molecule's, which lies 0.87 eV under the path's start.", "over_the_free_gas_and_the_bare_film_eV": {"before the top": {"r²SCAN+rVV10": 0.14, "r²SCAN": 0.24, "rev-vdW-DF2": 0.17, "PBE0-D3(BJ)": 0.06}, "top": {"r²SCAN+rVV10": 1.19, "r²SCAN": 1.27, "rev-vdW-DF2": 1.36, "PBE0-D3(BJ)": 1.0}, "products": {"r²SCAN+rVV10": -0.71, "r²SCAN": -0.67, "rev-vdW-DF2": -0.26, "PBE0-D3(BJ)": -1.12}}, "barrier_eV": {"r²SCAN+rVV10": 1.05, "r²SCAN": 1.03, "rev-vdW-DF2": 1.19, "PBE0-D3(BJ)": 0.93}, "r²SCAN+rVV10": {"zero-point_energies_to_add_eV": {"before the top": 0.11, "top": 0.15, "products": 0.31}, "top's_imaginary_wavenumber_with_the_rest_of_the_film_held_per_cm": 600, "bare_film": {"M's_neighbours_Å": "N 1.72, N 1.80, C 1.86, N 1.87", "X's_neighbours_Å": "Si 1.75, Si 1.87, Si 1.87", "angles_at_X_from_M_degrees": [108, 133], "distances_Å": {"M–X": 1.87}, "Bader_charges": {"M": 2.95, "X": -2.24}, "gap_at_Γ_eV": {"r²SCAN+rVV10": 3.15, "PBE0-D3(BJ)": 4.64}}, "before the top": {"distances_Å": {"M–X": 1.87, "M–Y": 4.38, "Y–H": 0.75, "X–H": 2.41}, "Bader_charges": {"M": 2.95, "X": -2.23, "Y": -0.08, "H": 0.06}, "Y's_neighbours_Å": "H 0.75", "gap_at_Γ_eV": {"r²SCAN+rVV10": 3.16, "PBE0-D3(BJ)": 4.64}}, "top": {"distances_Å": {"M–X": 2.24, "M–Y": 1.75, "Y–H": 0.86, "X–H": 1.56}, "Bader_charges": {"M": 2.92, "X": -2.12, "Y": -0.35, "H": 0.23}, "gap_at_Γ_eV": {"r²SCAN+rVV10": 3.13, "PBE0-D3(BJ)": 4.63}}, "products": {"distances_Å": {"M–X": 2.91, "M–Y": 1.49, "Y–H": 1.5, "X–H": 1.02}, "Bader_charges": {"M": 2.91, "X": -2.0, "Y": -0.68, "H": 0.44}, "Y's_neighbours_Å": "Si 1.49", "gap_at_Γ_eV": {"r²SCAN+rVV10": 3.12, "PBE0-D3(BJ)": 4.6}}, "atoms_about_M_at_the_top_Å": "Si(M) 0.00 0.00 0.00; N 0.88 1.15 -0.89; H(Y) 1.08 -1.36 -0.21; N -1.09 -0.96 -0.99; H(H) 1.24 -1.16 0.61; C -0.80 1.44 0.85; N(X) 1.05 -0.37 1.94; Si -0.16 2.51 -0.60; Si -2.24 0.60 1.53; Si 2.02 0.52 -1.90; H 1.59 -0.85 -2.26; Si 0.66 2.37 1.66; C -1.76 -1.24 2.15; H 0.08 -3.13 -0.17; Si -0.17 -0.94 3.01; H 2.53 -1.83 -0.94; N 3.38 0.39 -0.74; C 2.55 1.95 1.92; Si 2.36 0.39 2.87; C 2.86 -2.86 -0.94; H 3.07 -3.12 0.11; N 0.86 -2.00 3.96; C 1.61 0.68 4.69", "rates": {"25 °C": {"log10_prefactor_per_s": 11.6, "log10_rate_once_there_per_s": -6.2, "log10_rate_at_1_bar_per_s": -15.0, "its_range_over_the_methods": [-17.8, -11.7], "free_energy_of_reaction_eV": -0.09}, "400 °C": {"log10_prefactor_per_s": 11.7, "log10_rate_once_there_per_s": 3.8, "log10_rate_at_1_bar_per_s": -3.0, "its_range_over_the_methods": [-4.3, -1.6], "free_energy_of_reaction_eV": 0.43}, "900 °C": {"log10_prefactor_per_s": 11.6, "log10_rate_once_there_per_s": 7.1, "log10_rate_at_1_bar_per_s": 1.1, "its_range_over_the_methods": [0.3, 1.9], "free_energy_of_reaction_eV": 1.15}}}}, {"cell": 1, "atoms_M_and_X": [42, 49], "chosen_for": "being typical", "outcome": "The path has one saddle. The barrier counts from another minimum of the molecule's, which lies 0.46 eV under the path's start.", "over_the_free_gas_and_the_bare_film_eV": {"before the top": {"r²SCAN+rVV10": 0.1, "r²SCAN": 0.21, "rev-vdW-DF2": 0.15, "PBE0-D3(BJ)": 0.03}, "top": {"r²SCAN+rVV10": 2.47, "r²SCAN": 2.57, "rev-vdW-DF2": 2.49, "PBE0-D3(BJ)": 2.31}, "products": {"r²SCAN+rVV10": 1.04, "r²SCAN": 1.11, "rev-vdW-DF2": 1.23, "PBE0-D3(BJ)": 0.78}}, "barrier_eV": {"r²SCAN+rVV10": 2.37, "r²SCAN": 2.36, "rev-vdW-DF2": 2.35, "PBE0-D3(BJ)": 2.28}, "r²SCAN+rVV10": {"zero-point_energies_to_add_eV": {"before the top": 0.11, "top": 0.12, "products": 0.31}, "top's_imaginary_wavenumber_with_the_rest_of_the_film_held_per_cm": 1380, "bare_film": {"M's_neighbours_Å": "N 1.72, N 1.77, C 1.80, N 1.81", "X's_neighbours_Å": "Si 1.76, Si 1.77, Si 1.81", "angles_at_X_from_M_degrees": [113, 121], "distances_Å": {"M–X": 1.81}, "Bader_charges": {"M": 3.02, "X": -2.28}, "gap_at_Γ_eV": {"r²SCAN+rVV10": 3.15, "PBE0-D3(BJ)": 4.64}}, "before the top": {"distances_Å": {"M–X": 1.81, "M–Y": 4.73, "Y–H": 0.74, "X–H": 4.9}, "Bader_charges": {"M": 3.02, "X": -2.29, "Y": -0.04, "H": 0.02}, "Y's_neighbours_Å": "H 0.74", "gap_at_Γ_eV": {"r²SCAN+rVV10": 3.15, "PBE0-D3(BJ)": 4.63}}, "top": {"distances_Å": {"M–X": 2.06, "M–Y": 1.75, "Y–H": 1.0, "X–H": 1.32}, "Bader_charges": {"M": 2.97, "X": -2.12, "Y": -0.49, "H": 0.32}, "other_bonds_changed": {"made": {"Si–N": 1}}, "gap_at_Γ_eV": {"r²SCAN+rVV10": 3.19, "PBE0-D3(BJ)": 4.64}}, "products": {"distances_Å": {"M–X": 2.7, "M–Y": 1.46, "Y–H": 1.88, "X–H": 1.02}, "Bader_charges": {"M": 2.94, "X": -1.96, "Y": -0.68, "H": 0.43}, "Y's_neighbours_Å": "Si 1.46", "other_bonds_changed": {"made": {"Si–N": 1}}, "gap_at_Γ_eV": {"r²SCAN+rVV10": 3.17, "PBE0-D3(BJ)": 4.62}}, "atoms_about_M_at_the_top_Å": "Si(M) 0.00 0.00 0.00; N -0.47 -1.12 -1.26; H(Y) 0.60 -0.10 1.64; N -1.50 0.11 0.97; C 0.18 1.63 -0.80; H(H) 1.22 -0.73 1.18; N(X) 1.91 -0.75 0.07; Si -0.53 -2.60 -0.37; N -0.61 -2.32 1.42; Si -1.53 -1.05 2.23; Si 0.50 2.85 0.58; Si -2.34 1.60 0.88; Si 2.86 0.56 0.87; C 1.85 2.06 1.61; Si 2.40 -2.17 -0.79; H 1.46 1.77 2.59; N 2.97 1.60 -0.84; C 1.04 -3.47 -0.55; H 2.92 -0.11 2.27; H 0.20 -0.58 4.08; C -0.90 -0.62 4.03; H 3.59 -1.91 2.22; C 4.74 0.05 0.50", "rates": {"25 °C": {"log10_prefactor_per_s": 12.1, "log10_rate_once_there_per_s": -27.9, "log10_rate_at_1_bar_per_s": -36.1, "its_range_over_the_methods": [-37.8, -33.5], "free_energy_of_reaction_eV": 1.66}, "400 °C": {"log10_prefactor_per_s": 11.9, "log10_rate_once_there_per_s": -5.8, "log10_rate_at_1_bar_per_s": -12.4, "its_range_over_the_methods": [-13.1, -11.2], "free_energy_of_reaction_eV": 2.16}, "900 °C": {"log10_prefactor_per_s": 11.7, "log10_rate_once_there_per_s": 1.5, "log10_rate_at_1_bar_per_s": -4.3, "its_range_over_the_methods": [-4.7, -3.6], "free_energy_of_reaction_eV": 2.86}}}}, {"cell": 2, "atoms_M_and_X": [15, 71], "chosen_for": "being typical", "outcome": "The path has one saddle.", "over_the_free_gas_and_the_bare_film_eV": {"before the top": {"r²SCAN+rVV10": 0.46, "r²SCAN": 0.58, "rev-vdW-DF2": 0.48, "PBE0-D3(BJ)": 0.36}, "top": {"r²SCAN+rVV10": 2.42, "r²SCAN": 2.53, "rev-vdW-DF2": 2.39, "PBE0-D3(BJ)": 2.3}, "products": {"r²SCAN+rVV10": 1.44, "r²SCAN": 1.52, "rev-vdW-DF2": 1.56, "PBE0-D3(BJ)": 1.2}}, "barrier_eV": {"r²SCAN+rVV10": 1.96, "r²SCAN": 1.96, "rev-vdW-DF2": 1.91, "PBE0-D3(BJ)": 1.94}, "r²SCAN+rVV10": {"zero-point_energies_to_add_eV": {"before the top": 0.16, "top": 0.12, "products": 0.32}, "top's_imaginary_wavenumber_with_the_rest_of_the_film_held_per_cm": 1128, "bare_film": {"M's_neighbours_Å": "N 1.77, N 1.78, N 1.79, N 1.88", "X's_neighbours_Å": "Si 1.74, Si 1.78, Si 1.79", "angles_at_X_from_M_degrees": [115, 124], "distances_Å": {"M–X": 1.79}, "Bader_charges": {"M": 3.02, "X": -2.3}, "gap_at_Γ_eV": {"r²SCAN+rVV10": 3.06, "PBE0-D3(BJ)": 4.65}}, "before the top": {"distances_Å": {"M–X": 1.8, "M–Y": 3.23, "Y–H": 0.74, "X–H": 2.29}, "Bader_charges": {"M": 3.02, "X": -2.29, "Y": -0.03, "H": 0.0}, "Y's_neighbours_Å": "H 0.74", "gap_at_Γ_eV": {"r²SCAN+rVV10": 3.08, "PBE0-D3(BJ)": 4.67}}, "top": {"distances_Å": {"M–X": 2.1, "M–Y": 1.71, "Y–H": 0.99, "X–H": 1.28}, "Bader_charges": {"M": 2.95, "X": -2.13, "Y": -0.49, "H": 0.32}, "gap_at_Γ_eV": {"r²SCAN+rVV10": 3.06, "PBE0-D3(BJ)": 4.67}}, "products": {"distances_Å": {"M–X": 3.23, "M–Y": 1.4, "Y–H": 1.74, "X–H": 1.02}, "Bader_charges": {"M": 2.95, "X": -1.94, "Y": -0.68, "H": 0.4}, "Y's_neighbours_Å": "Si 1.40", "gap_at_Γ_eV": {"r²SCAN+rVV10": 3.02, "PBE0-D3(BJ)": 4.62}}, "atoms_about_M_at_the_top_Å": "Si(M) 0.00 0.00 0.00; H(Y) -1.21 1.14 0.40; N 1.52 0.84 0.33; N 0.18 -1.70 -0.56; H(H) -1.05 1.37 -0.55; N -1.05 -0.72 1.47; N(X) -0.37 1.26 -1.63; H -2.21 -0.80 -0.81; H 1.00 -0.42 -2.27; Si -0.87 -2.50 0.67; Si 1.49 1.36 2.00; Si -1.52 0.54 -2.71; N 0.09 2.32 2.14; C -2.72 -0.31 -1.65; Si 0.37 2.85 -1.69; Si -2.95 -0.85 1.45; H -0.39 2.15 3.02; N -0.84 -0.57 -3.82; C -0.33 4.03 -0.37; H -2.40 2.54 2.11; Si -0.51 3.82 1.53; H -2.87 3.00 -0.51; H -1.41 4.05 -0.60; C 0.51 3.34 -3.55", "rates": {"25 °C": {"log10_prefactor_per_s": 13.2, "log10_rate_once_there_per_s": -20.0, "log10_rate_at_1_bar_per_s": -35.4, "its_range_over_the_methods": [-37.3, -33.3], "free_energy_of_reaction_eV": 2.07}, "400 °C": {"log10_prefactor_per_s": 12.8, "log10_rate_once_there_per_s": -1.9, "log10_rate_at_1_bar_per_s": -12.0, "its_range_over_the_methods": [-12.9, -11.1], "free_energy_of_reaction_eV": 2.57}, "900 °C": {"log10_prefactor_per_s": 12.6, "log10_rate_once_there_per_s": 4.1, "log10_rate_at_1_bar_per_s": -4.1, "its_range_over_the_methods": [-4.6, -3.6], "free_energy_of_reaction_eV": 3.25}}}}, {"cell": 2, "atoms_M_and_X": [26, 62], "chosen_for": "low products", "outcome": "The path has one saddle.", "over_the_free_gas_and_the_bare_film_eV": {"before the top": {"r²SCAN+rVV10": -0.08, "r²SCAN": 0.03, "rev-vdW-DF2": -0.08, "PBE0-D3(BJ)": -0.12}, "top": {"r²SCAN+rVV10": 1.26, "r²SCAN": 1.36, "rev-vdW-DF2": 1.31, "PBE0-D3(BJ)": 1.18}, "products": {"r²SCAN+rVV10": -0.89, "r²SCAN": -0.78, "rev-vdW-DF2": -0.73, "PBE0-D3(BJ)": -1.03}}, "barrier_eV": {"r²SCAN+rVV10": 1.33, "r²SCAN": 1.33, "rev-vdW-DF2": 1.39, "PBE0-D3(BJ)": 1.3}, "r²SCAN+rVV10": {"zero-point_energies_to_add_eV": {"before the top": 0.04, "top": 0.1, "products": 0.28}, "top's_imaginary_wavenumber_with_the_rest_of_the_film_held_per_cm": 1211, "bare_film": {"M's_neighbours_Å": "N 1.84, C 1.89, C 1.89, C 1.95", "X's_neighbours_Å": "Si 1.81, Si 1.84, Si 1.85", "angles_at_X_from_M_degrees": [84, 132], "distances_Å": {"M–X": 1.84}, "Bader_charges": {"M": 2.76, "X": -2.22}, "gap_at_Γ_eV": {"r²SCAN+rVV10": 3.06, "PBE0-D3(BJ)": 4.65}}, "before the top": {"distances_Å": {"M–X": 1.85, "M–Y": 4.11, "Y–H": 0.75, "X–H": 3.02}, "Bader_charges": {"M": 2.76, "X": -2.22, "Y": 0.0, "H": -0.02}, "Y's_neighbours_Å": "H 0.75", "gap_at_Γ_eV": {"r²SCAN+rVV10": 3.05, "PBE0-D3(BJ)": 4.63}}, "top": {"distances_Å": {"M–X": 2.19, "M–Y": 1.78, "Y–H": 0.93, "X–H": 1.45}, "Bader_charges": {"M": 2.73, "X": -2.09, "Y": -0.39, "H": 0.25}, "gap_at_Γ_eV": {"r²SCAN+rVV10": 3.09, "PBE0-D3(BJ)": 4.67}}, "products": {"distances_Å": {"M–X": 2.96, "M–Y": 1.47, "Y–H": 2.07, "X–H": 1.01}, "Bader_charges": {"M": 2.72, "X": -1.95, "Y": -0.66, "H": 0.43}, "Y's_neighbours_Å": "Si 1.47", "gap_at_Γ_eV": {"r²SCAN+rVV10": 3.16, "PBE0-D3(BJ)": 4.74}}, "atoms_about_M_at_the_top_Å": "Si(M) 0.00 0.00 0.00; H(Y) -1.07 -0.41 -1.37; H(H) -0.28 -0.14 -1.78; C 0.53 -1.47 1.03; C -1.51 0.83 0.75; C 1.16 1.51 0.44; N(X) 1.16 0.01 -1.85; H 1.14 -1.00 1.81; Si -0.41 2.22 1.12; Si 2.34 0.81 -0.79; Si 1.91 -2.20 0.02; Si -0.98 -2.19 1.76; C 2.98 -0.70 0.04; Si -2.93 1.15 -0.30; N -1.50 -2.78 0.14; Si 1.79 -1.42 -2.72; N 1.79 -2.73 -1.62; C -3.62 -0.59 -0.63; N 3.48 -1.18 -2.82", "rates": {"25 °C": {"log10_prefactor_per_s": 10.1, "log10_rate_once_there_per_s": -12.4, "log10_rate_at_1_bar_per_s": -15.2, "its_range_over_the_methods": [-16.9, -13.8], "free_energy_of_reaction_eV": -0.3}, "400 °C": {"log10_prefactor_per_s": 10.0, "log10_rate_once_there_per_s": 0.0, "log10_rate_at_1_bar_per_s": -3.0, "its_range_over_the_methods": [-3.7, -2.3], "free_energy_of_reaction_eV": 0.19}, "900 °C": {"log10_prefactor_per_s": 9.8, "log10_rate_once_there_per_s": 4.1, "log10_rate_at_1_bar_per_s": 1.2, "its_range_over_the_methods": [0.8, 1.6], "free_energy_of_reaction_eV": 0.86}}}}, {"cell": 3, "atoms_M_and_X": [14, 58], "chosen_for": "being typical", "outcome": "The path has 2 saddles. The barrier counts from another minimum of the molecule's, which lies 0.77 eV under the path's start. M and X stay bonded in the products.", "over_the_free_gas_and_the_bare_film_eV": {"before the top": {"r²SCAN+rVV10": 1.56, "r²SCAN": 1.66, "rev-vdW-DF2": 1.54, "PBE0-D3(BJ)": 1.36}, "top": {"r²SCAN+rVV10": 2.42, "r²SCAN": 2.53, "rev-vdW-DF2": 2.39, "PBE0-D3(BJ)": 2.3}, "products": {"r²SCAN+rVV10": 1.6, "r²SCAN": 1.69, "rev-vdW-DF2": 1.63, "PBE0-D3(BJ)": 1.35}}, "barrier_eV": {"r²SCAN+rVV10": 0.87, "r²SCAN": 0.86, "rev-vdW-DF2": 0.85, "PBE0-D3(BJ)": 0.95}, "r²SCAN+rVV10": {"zero-point_energies_to_add_eV": {"before the top": 0.2, "top": 0.18, "products": 0.3}, "top's_imaginary_wavenumber_with_the_rest_of_the_film_held_per_cm": 294, "each_step's_start,_saddle_and_end_over_the_path's_start,_at_the_search's_settings,_eV": [[0.0, 0.09, -1.4], [-1.4, -0.57, -0.73]], "bare_film": {"M's_neighbours_Å": "N 1.67, N 1.74, C 1.83, C 1.87", "X's_neighbours_Å": "Si 1.74, Si 1.74, Si 1.75", "angles_at_X_from_M_degrees": [90, 129], "distances_Å": {"M–X": 1.74}, "Bader_charges": {"M": 2.96, "X": -2.32}, "gap_at_Γ_eV": {"r²SCAN+rVV10": 1.75, "PBE0-D3(BJ)": 3.19}}, "before the top": {"distances_Å": {"M–X": 1.76, "M–Y": 2.61, "Y–H": 0.73, "X–H": 2.15}, "Bader_charges": {"M": 2.96, "X": -2.31, "Y": -0.01, "H": -0.04}, "Y's_neighbours_Å": "H 0.73", "gap_at_Γ_eV": {"r²SCAN+rVV10": 1.8, "PBE0-D3(BJ)": 3.25}}, "top": {"distances_Å": {"M–X": 1.8, "M–Y": 2.26, "Y–H": 0.86, "X–H": 1.4}, "Bader_charges": {"M": 2.95, "X": -2.2, "Y": -0.5, "H": 0.31}, "other_bonds_changed": {"made": {"Si–H(Y)": 1}}, "gap_at_Γ_eV": {"r²SCAN+rVV10": 1.97, "PBE0-D3(BJ)": 3.45}}, "products": {"distances_Å": {"M–X": 1.9, "M–Y": 1.63, "Y–H": 1.86, "X–H": 1.03}, "Bader_charges": {"M": 2.93, "X": -2.04, "Y": -0.76, "H": 0.43}, "Y's_neighbours_Å": "Si 1.63, Si 1.66", "other_bonds_changed": {"made": {"Si–H(Y)": 1}}, "gap_at_Γ_eV": {"r²SCAN+rVV10": 1.77, "PBE0-D3(BJ)": 3.23}}, "atoms_about_M_at_the_top_Å": "Si(M) 0.00 0.00 0.00; N -0.55 -1.50 -0.46; N(X) 1.59 0.39 -0.73; C -1.60 0.73 -0.54; C 0.67 0.17 1.71; H(H) 0.93 1.58 -1.02; H(Y) 0.26 2.08 -0.84; Si 2.13 1.04 0.85; Si -1.98 -0.97 -1.28; Si 0.69 -1.82 2.06; Si 2.52 -0.44 -1.97; Si -1.95 2.55 -0.84; C 1.37 -1.93 -2.40; H 2.65 -2.12 -0.07; C 2.01 2.96 0.81; N -0.87 3.67 0.06; Si 0.76 3.63 -0.71; C 3.67 0.17 1.28; C 0.60 3.21 -2.82; H 3.17 1.68 -2.56; C 2.84 0.88 -3.26; Si 1.26 1.73 -3.89; N 4.19 -0.80 -1.42", "rates": {"25 °C": {"log10_prefactor_per_s": 12.9, "log10_rate_once_there_per_s": -1.8, "log10_rate_at_1_bar_per_s": -36.5, "its_range_over_the_methods": [-38.2, -34.4], "free_energy_of_reaction_eV": 2.21}, "400 °C": {"log10_prefactor_per_s": 12.7, "log10_rate_once_there_per_s": 6.2, "log10_rate_at_1_bar_per_s": -12.7, "its_range_over_the_methods": [-13.5, -11.7], "free_energy_of_reaction_eV": 2.73}, "900 °C": {"log10_prefactor_per_s": 12.5, "log10_rate_once_there_per_s": 8.8, "log10_rate_at_1_bar_per_s": -4.6, "its_range_over_the_methods": [-5.1, -4.1], "free_energy_of_reaction_eV": 3.44}}}}, {"cell": 3, "atoms_M_and_X": [26, 53], "chosen_for": "a low top", "outcome": "The path has one saddle.", "over_the_free_gas_and_the_bare_film_eV": {"before the top": {"r²SCAN+rVV10": 0.4, "r²SCAN": 0.5, "rev-vdW-DF2": 0.43, "PBE0-D3(BJ)": 0.3}, "top": {"r²SCAN+rVV10": 1.16, "r²SCAN": 1.24, "rev-vdW-DF2": 1.3, "PBE0-D3(BJ)": 0.99}, "products": {"r²SCAN+rVV10": -0.62, "r²SCAN": -0.56, "rev-vdW-DF2": -0.25, "PBE0-D3(BJ)": -0.97}}, "barrier_eV": {"r²SCAN+rVV10": 0.75, "r²SCAN": 0.74, "rev-vdW-DF2": 0.87, "PBE0-D3(BJ)": 0.69}, "r²SCAN+rVV10": {"zero-point_energies_to_add_eV": {"before the top": 0.11, "top": 0.15, "products": 0.33}, "top's_imaginary_wavenumber_with_the_rest_of_the_film_held_per_cm": 762, "bare_film": {"M's_neighbours_Å": "N 1.81, C 1.91, N 1.94, C 1.94", "X's_neighbours_Å": "Si 1.74, Si 1.77, Si 1.94", "angles_at_X_from_M_degrees": [103, 144], "distances_Å": {"M–X": 1.94}, "Bader_charges": {"M": 2.79, "X": -2.25}, "gap_at_Γ_eV": {"r²SCAN+rVV10": 1.75, "PBE0-D3(BJ)": 3.19}}, "before the top": {"distances_Å": {"M–X": 1.93, "M–Y": 2.63, "Y–H": 0.74, "X–H": 3.31}, "Bader_charges": {"M": 2.8, "X": -2.26, "Y": -0.03, "H": 0.0}, "Y's_neighbours_Å": "H 0.74", "gap_at_Γ_eV": {"r²SCAN+rVV10": 1.65, "PBE0-D3(BJ)": 3.07}}, "top": {"distances_Å": {"M–X": 2.43, "M–Y": 1.76, "Y–H": 0.86, "X–H": 1.57}, "Bader_charges": {"M": 2.79, "X": -2.13, "Y": -0.37, "H": 0.26}, "gap_at_Γ_eV": {"r²SCAN+rVV10": 1.73, "PBE0-D3(BJ)": 3.16}}, "products": {"distances_Å": {"M–X": 3.06, "M–Y": 1.45, "Y–H": 2.04, "X–H": 1.02}, "Bader_charges": {"M": 2.8, "X": -2.0, "Y": -0.64, "H": 0.45}, "Y's_neighbours_Å": "Si 1.45", "gap_at_Γ_eV": {"r²SCAN+rVV10": 1.81, "PBE0-D3(BJ)": 3.27}}, "atoms_about_M_at_the_top_Å": "Si(M) 0.00 0.00 0.00; H(Y) 0.29 -0.80 1.55; N -0.41 0.05 -1.77; C -0.61 1.40 1.03; C 1.81 0.13 -0.41; H(H) -0.26 -1.38 1.24; N(X) -1.40 -1.96 0.33; Si 1.18 0.68 -2.09; Si -2.19 1.85 0.12; Si 2.32 -1.67 -0.58; H -2.67 -0.23 -1.18; C -3.04 0.27 -0.29; N 1.55 -2.59 0.64; Si -2.77 -1.12 0.86; Si -1.80 0.99 2.47; N -2.43 -0.58 2.48; H 1.34 -1.80 3.22; Si -1.55 -3.61 -0.06; Si 2.20 -2.60 2.31; H -0.98 -3.29 -2.33; N -1.65 -3.83 -1.77; N -0.29 -4.68 0.60; N -3.08 -4.36 0.39", "rates": {"25 °C": {"log10_prefactor_per_s": 11.6, "log10_rate_once_there_per_s": -1.1, "log10_rate_at_1_bar_per_s": -14.5, "its_range_over_the_methods": [-16.9, -11.7], "free_energy_of_reaction_eV": 0.01}, "400 °C": {"log10_prefactor_per_s": 11.6, "log10_rate_once_there_per_s": 6.0, "log10_rate_at_1_bar_per_s": -2.9, "its_range_over_the_methods": [-3.9, -1.6], "free_energy_of_reaction_eV": 0.53}, "900 °C": {"log10_prefactor_per_s": 11.5, "log10_rate_once_there_per_s": 8.3, "log10_rate_at_1_bar_per_s": 1.1, "its_range_over_the_methods": [0.5, 1.8], "free_energy_of_reaction_eV": 1.24}}}}], "run_times": ["r²SCAN+rVV10 relaxation of the film alone, in VASP, 3 runs (132 atoms): 229 to 285 s each on 16 vCPUs (AMD EPYC).", "a search for the reaction's paths with the learned potential PET-MAD and D3(BJ), 3 runs (134 atoms): 4,822 to 6,081 s each on 8 vCPUs (AMD EPYC, Intel Xeon).", "r²SCAN+rVV10 search for the saddle and its two sides, in VASP, with the learned potential PET-MAD choosing the steps, 6 runs (134 atoms): 1,174 to 2,156 s each on 16 vCPUs (AMD EPYC, Intel Xeon).", "r²SCAN+rVV10 relaxation of the products, in VASP, with the learned potential PET-MAD choosing the steps, 6 runs (134 atoms): 197 to 252 s each on 16 vCPUs (AMD EPYC, Intel Xeon).", "r²SCAN+rVV10 relaxation of the film once the gas is taken out, in VASP, with the learned potential PET-MAD choosing the steps, 6 runs (132 atoms): 144 to 439 s each on 16 vCPUs (AMD EPYC, Intel Xeon).", "a search for the molecule's other poses with the learned potential PET-MAD and D3(BJ), 6 runs (134 atoms): 79 to 172 s each on 4 vCPUs (AMD EPYC, Intel Xeon).", "r²SCAN+rVV10 relaxation of the intact molecule, in VASP, with the learned potential PET-MAD choosing the steps, 2 runs (134 atoms): 76 to 107 s each on 16 vCPUs (AMD EPYC).", "single points in r²SCAN+rVV10, then rev-vdW-DF2, then r²SCAN, then PBE0-D3(BJ), in VASP, 22 runs (2 to 134 atoms): 162 to 1,750 s each on 16 vCPUs (AMD EPYC, Intel Xeon).", "r²SCAN+rVV10 vibrations of the reacting atoms, by finite differences, in VASP, 24 runs (132 to 134 atoms): 500 to 1,662 s each on 16 vCPUs (AMD EPYC, Intel Xeon).", "r²SCAN+rVV10 single points with no spin, opposed spins and as a triplet, in VASP, 12 runs (134 atoms): 341 to 1,012 s each on 16 vCPUs (AMD EPYC, Intel Xeon).", "r²SCAN+rVV10 relaxation and vibrations of the free gas, in VASP (2 atoms): 198 s on 16 vCPUs (AMD EPYC)."]}